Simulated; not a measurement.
{"series": "Loss of H from SiH3Z as a radical, in the gas", "what_changes": "the ligand Z, which stays", "about": "These values are gathered from the members' own records, and the series may have further members that aren't given here. A pair of members is compared in the methods that have both. The methods disagree on it if two put it in opposite orders, each by more than any stated margin, and it's otherwise too close to tell if one is within that margin. Signs are counted likewise. A percentage is null where the mean size is within the margin. Agreement between methods doesn't show that they're right.", "quantities": [{"quantity": "the reaction's enthalpy at 298 K, in kJ/mol", "methods_and_checks": ["Single points, in Gaussian bases, on PBE0-D3(BJ) structures, with shared vibrational and spin–orbit terms. CCSD(T) is in a triple-zeta basis, with MP2's correction to quadruple zeta. A member may never have been made. The check that follows covers only the members that are marked as within it. On 36 measured main-group bond enthalpies (nearly all to H, halogens or alkyls, and none of them to Ga or In), ωB97M-V is off by a mean of 10 kJ/mol (3.1%), and passes the marks that were set beforehand."], "members": [{"member": "SiCpH3 (Z = Cp)", "note": "It's within the check.", "ωB97M-V": 387.0, "PBE0-D3(BJ)": 361.9, "r²SCAN-D4": 362.3, "ωB97M(2)": 386.0, "CCSD(T)": 384.1}, {"member": "SiH4 (Z = H)", "note": "It's within the check.", "ωB97M-V": 386.8, "PBE0-D3(BJ)": 365.3, "r²SCAN-D4": 366.0, "ωB97M(2)": 386.2, "CCSD(T)": 383.6}, {"member": "SiH3Me (Z = Me)", "note": "It's within the check.", "ωB97M-V": 390.9, "PBE0-D3(BJ)": 368.0, "r²SCAN-D4": 369.2, "ωB97M(2)": 389.9, "CCSD(T)": 387.6}, {"member": "SiH3Et (Z = Et)", "note": "It's within the check.", "ωB97M-V": 390.5, "PBE0-D3(BJ)": 367.3, "r²SCAN-D4": 368.7, "ωB97M(2)": 389.3, "CCSD(T)": 386.9}, {"member": "SiH3(CF3) (Z = CF3, trifluoromethyl)", "note": "It's within the check.", "ωB97M-V": 392.0, "PBE0-D3(BJ)": 369.7, "r²SCAN-D4": 370.6, "ωB97M(2)": 391.6, "CCSD(T)": 389.8}, {"member": "SiH3(SiH3) (Z = SiH3, silyl)", "note": "It's within the check.", "ωB97M-V": 374.2, "PBE0-D3(BJ)": 353.7, "r²SCAN-D4": 354.0, "ωB97M(2)": 374.3, "CCSD(T)": 371.6}, {"member": "SiH3F (Z = F)", "note": "It's within the check.", "ωB97M-V": 395.2, "PBE0-D3(BJ)": 372.8, "r²SCAN-D4": 374.3, "ωB97M(2)": 395.0, "CCSD(T)": 394.9}, {"member": "SiH3Cl (Z = Cl)", "note": "It's within the check.", "ωB97M-V": 386.1, "PBE0-D3(BJ)": 363.7, "r²SCAN-D4": 364.6, "ωB97M(2)": 386.3, "CCSD(T)": 384.9}, {"member": "SiH3Br (Z = Br)", "note": "It's within the check.", "ωB97M-V": 382.6, "PBE0-D3(BJ)": 360.2, "r²SCAN-D4": 360.9, "ωB97M(2)": 382.8, "CCSD(T)": 381.3}, {"member": "SiH3I (Z = I)", "note": "It's within the check.", "ωB97M-V": 377.5, "PBE0-D3(BJ)": 355.2, "r²SCAN-D4": 355.5, "ωB97M(2)": 377.7, "CCSD(T)": 375.5}, {"member": "SiH3(NH2) (Z = NH2, amido)", "note": "It's within the check.", "ωB97M-V": 381.2, "PBE0-D3(BJ)": 358.1, "r²SCAN-D4": 358.5, "ωB97M(2)": 381.4, "CCSD(T)": 380.0}, {"member": "SiH3(NMe2) (Z = NMe2, dimethylamido)", "note": "It's within the check.", "ωB97M-V": 374.4, "PBE0-D3(BJ)": 351.0, "r²SCAN-D4": 351.1, "ωB97M(2)": 374.4, "CCSD(T)": 373.1}, {"member": "SiH3(NEtMe) (Z = NEtMe, ethylmethylamido)", "note": "It's within the check.", "ωB97M-V": 374.4, "PBE0-D3(BJ)": 350.9, "r²SCAN-D4": 351.0, "ωB97M(2)": 374.1, "CCSD(T)": 372.8}, {"member": "SiH3(NEt2) (Z = NEt2, diethylamido)", "note": "It's within the check.", "ωB97M-V": 373.9, "PBE0-D3(BJ)": 350.2, "r²SCAN-D4": 350.5, "ωB97M(2)": 373.4, "CCSD(T)": 372.1}, {"member": "SiH3(NiPr2) (Z = NiPr2, diisopropylamido)", "note": "It's within the check.", "ωB97M-V": 374.4, "PBE0-D3(BJ)": 350.3, "r²SCAN-D4": 350.9, "ωB97M(2)": 373.3, "CCSD(T)": 372.0}, {"member": "SiH3(NsBu2) (Z = NsBu2, di-sec-butylamido)", "note": "It's within the check.", "ωB97M-V": 374.4, "PBE0-D3(BJ)": 350.1, "r²SCAN-D4": 350.8, "ωB97M(2)": 373.2, "CCSD(T)": 371.9}, {"member": "SiH3(NSi2H6) (Z = NSi2H6, disilylamido)", "note": "It's within the check.", "ωB97M-V": 385.0, "PBE0-D3(BJ)": 362.3, "r²SCAN-D4": 363.1, "ωB97M(2)": 384.3, "CCSD(T)": 382.8}, {"member": "SiH3(OH) (Z = OH, hydroxo)", "note": "It's within the check.", "ωB97M-V": 389.4, "PBE0-D3(BJ)": 366.7, "r²SCAN-D4": 367.7, "ωB97M(2)": 389.2, "CCSD(T)": 388.6}, {"member": "SiH3(OMe) (Z = OMe, methoxo)", "note": "It's within the check.", "ωB97M-V": 388.9, "PBE0-D3(BJ)": 366.0, "r²SCAN-D4": 367.2, "ωB97M(2)": 388.5, "CCSD(T)": 387.9}, {"member": "SiH3(OEt) (Z = OEt, ethoxo)", "note": "It's within the check.", "ωB97M-V": 389.0, "PBE0-D3(BJ)": 365.9, "r²SCAN-D4": 367.2, "ωB97M(2)": 388.6, "CCSD(T)": 387.9}, {"member": "SiH3(OiPr) (Z = OiPr, isopropoxo)", "note": "It's within the check.", "ωB97M-V": 387.7, "PBE0-D3(BJ)": 364.3, "r²SCAN-D4": 365.2, "ωB97M(2)": 386.9, "CCSD(T)": 386.4}, {"member": "SiH3(OtBu) (Z = OtBu, tert-butoxo)", "note": "It's within the check.", "ωB97M-V": 388.6, "PBE0-D3(BJ)": 364.5, "r²SCAN-D4": 366.0, "ωB97M(2)": 387.5, "CCSD(T)": 386.9}, {"member": "SiH3(OSiH3) (Z = OSiH3, siloxo)", "note": "It's within the check.", "ωB97M-V": 391.2, "PBE0-D3(BJ)": 368.2, "r²SCAN-D4": 369.6, "ωB97M(2)": 390.7, "CCSD(T)": 390.1}, {"member": "SiH3(Me-amd) (Z = Me-amd, N,N'-dimethylacetamidinato)", "note": "It's within the check.", "ωB97M-V": 385.3, "PBE0-D3(BJ)": 357.2, "r²SCAN-D4": 357.1, "ωB97M(2)": 385.5, "CCSD(T)": 384.8}], "agreement": {"margin": 4.0, "all methods": {"on_each_member's_sign": {"agree": 24, "disagree": 0}, "on_each_pair's_order": {"agree": 161, "disagree": 0, "too_close_to_tell": 115}}, "PBE0-D3(BJ) against ωB97M-V": {"on_each_member's_sign": {"agree": 24, "disagree": 0}, "on_each_pair's_order": {"agree": 168, "disagree": 0, "too_close_to_tell": 108}, "mean_difference": -23.2, "mean_absolute_difference_as_percent_of_the_mean_size": 6.0, "mean_absolute_difference_in_changes_between_members_as_percent_of_their_mean_size": 17.9}, "r²SCAN-D4 against ωB97M-V": {"on_each_member's_sign": {"agree": 24, "disagree": 0}, "on_each_pair's_order": {"agree": 169, "disagree": 0, "too_close_to_tell": 107}, "mean_difference": -22.4, "mean_absolute_difference_as_percent_of_the_mean_size": 5.8, "mean_absolute_difference_in_changes_between_members_as_percent_of_their_mean_size": 20.5}, "ωB97M(2) against ωB97M-V": {"on_each_member's_sign": {"agree": 24, "disagree": 0}, "on_each_pair's_order": {"agree": 169, "disagree": 0, "too_close_to_tell": 107}, "mean_difference": -0.437, "mean_absolute_difference_as_percent_of_the_mean_size": 0.1, "mean_absolute_difference_in_changes_between_members_as_percent_of_their_mean_size": 7.3}, "CCSD(T) against ωB97M-V": {"on_each_member's_sign": {"agree": 24, "disagree": 0}, "on_each_pair's_order": {"agree": 166, "disagree": 0, "too_close_to_tell": 110}, "mean_difference": -1.8, "mean_absolute_difference_as_percent_of_the_mean_size": 0.5, "mean_absolute_difference_in_changes_between_members_as_percent_of_their_mean_size": 13.3}}}, {"quantity": "the length of the bond that breaks, in Å", "methods_and_checks": ["Relaxed in PBE0-D3(BJ), in the DFT code. On 33 measured gas-phase bond lengths, PBE0-D3(BJ) is off by a mean of 0.009 Å (0.5%), and passes the marks that were set beforehand."], "members": [{"member": "SiCpH3 (Z = Cp)", "PBE0-D3(BJ)": 1.487}, {"member": "SiH4 (Z = H)", "PBE0-D3(BJ)": 1.484}, {"member": "SiH3Me (Z = Me)", "PBE0-D3(BJ)": 1.487}, {"member": "SiH3Et (Z = Et)", "PBE0-D3(BJ)": 1.489}, {"member": "SiH3(CF3) (Z = CF3, trifluoromethyl)", "PBE0-D3(BJ)": 1.479}, {"member": "SiH3(SiH3) (Z = SiH3, silyl)", "PBE0-D3(BJ)": 1.487}, {"member": "SiH3F (Z = F)", "PBE0-D3(BJ)": 1.481}, {"member": "SiH3Cl (Z = Cl)", "PBE0-D3(BJ)": 1.48}, {"member": "SiH3Br (Z = Br)", "PBE0-D3(BJ)": 1.48}, {"member": "SiH3I (Z = I)", "PBE0-D3(BJ)": 1.48}, {"member": "SiH3(NH2) (Z = NH2, amido)", "PBE0-D3(BJ)": 1.493}, {"member": "SiH3(NMe2) (Z = NMe2, dimethylamido)", "PBE0-D3(BJ)": 1.497}, {"member": "SiH3(NEtMe) (Z = NEtMe, ethylmethylamido)", "PBE0-D3(BJ)": 1.496}, {"member": "SiH3(NEt2) (Z = NEt2, diethylamido)", "PBE0-D3(BJ)": 1.497}, {"member": "SiH3(NiPr2) (Z = NiPr2, diisopropylamido)", "PBE0-D3(BJ)": 1.496}, {"member": "SiH3(NsBu2) (Z = NsBu2, di-sec-butylamido)", "PBE0-D3(BJ)": 1.496}, {"member": "SiH3(NSi2H6) (Z = NSi2H6, disilylamido)", "PBE0-D3(BJ)": 1.487}, {"member": "SiH3(OH) (Z = OH, hydroxo)", "PBE0-D3(BJ)": 1.488}, {"member": "SiH3(OMe) (Z = OMe, methoxo)", "PBE0-D3(BJ)": 1.489}, {"member": "SiH3(OEt) (Z = OEt, ethoxo)", "PBE0-D3(BJ)": 1.489}, {"member": "SiH3(OiPr) (Z = OiPr, isopropoxo)", "PBE0-D3(BJ)": 1.49}, {"member": "SiH3(OtBu) (Z = OtBu, tert-butoxo)", "PBE0-D3(BJ)": 1.49}, {"member": "SiH3(OSiH3) (Z = OSiH3, siloxo)", "PBE0-D3(BJ)": 1.486}, {"member": "SiH3(Me-amd) (Z = Me-amd, N,N'-dimethylacetamidinato)", "PBE0-D3(BJ)": 1.496}]}]}